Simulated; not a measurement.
{"property": "adsorption energy", "adsorbate": "benzaldehyde", "adsorbate_name": "benzaldehyde", "adsorbate_formula": "C7H6O", "surface": "bare α-MoO₃(010)", "series": ["Adsorption of aldehydes and ketones on bare α-MoO₃(010), changing the groups on the carbonyl", "Adsorption of substituted benzenes on bare α-MoO₃(010), changing the substituent", "Adsorption of benzaldehyde on bare oxides, changing the oxide"], "definition": "The energy of the slab with one adsorbate, less those of the relaxed clean slab and the free adsorbate, so that a negative one means binding. It has no zero-point, thermal or spin–orbit term.", "method": "Plane-wave PAW DFT, with a dipole correction and Gaussian smearing of 0.01 eV, extrapolated to none. r²SCAN+rVV10 relaxed the slabs at a cutoff of 570 eV with a shifted 2×2 mesh. rev-vdW-DF2, RPBE-D3, HSE06-D3 and ωB97M-V are self-consistent single points on those structures, at 510 eV (570 for ωB97M-V). D3 is the dftd3 library's, with zero damping for RPBE and Becke–Johnson damping for HSE06. The free adsorbate is in a box, at Γ, relaxed from a conformer that the learned potential OrbMol chose. The DFT code's cutoffs are the middle of a smooth edge, and its single points have its search for lower electronic states. The slab's runs have no spin, and that with the adsorbate was tested for a magnetic state.", "slab": "The slab was cut from the bulk crystal, with one double layer of octahedra, of which the lower Mo and two in three of their O are held. Its cell has 54 O and 18 Mo, and one adsorbate on one side, which is 0.77 per nm².", "search": "The learned potential PET-MAD with D3 and another learned potential proposed poses from 240 starts and 64 further moves. DFT took a few steps in 10 trials, and went on to relax 4. The search was for the whole molecule, and didn't look for its reactions, whose products may lie much lower. Starts were put in contact, so a barrier may lie between the gas and a structure here.", "known_errors": "Against 25 measured energies of small molecules on bare MgO, TiO₂ and ZnO, r²SCAN+rVV10 passed our check. It missed them by 0.12 eV on average (20% of their mean), always binding too strongly, and changes between like cases by 0.08 eV (23%). The other methods' errors in the energies were 9% in rev-vdW-DF2, 17% in RPBE-D3, 24% in HSE06-D3 and 19% in ωB97M-V. In 76 adsorptions of molecules on silicon and, less often, its oxide and nitride, mostly weak ones, the mean differences from our values corrected to CCSD(T) were 8% (0.05 eV) for r²SCAN+rVV10, 10% for rev-vdW-DF2, 12% for ωB97M-V, 15% for RPBE-D3 and 17% for HSE06-D3. In 70 random cases, two searches that were at least as thorough as this one differed by over 0.05 eV in five (by up to 1.2 eV, or about 50%), and in a sixth only one of them found a minimum with the molecule whole. So a lower structure is missed in a few per cent or more. In 25 cases, 1.3 to 2 times the area moved the energy by 0.02 eV on average (1%), and 0.19 at most. In 27 cases on nine crystalline faces, a slab half as thick again moved it by 0.01 eV on average (1%) and 0.08 at most, but on rutile TiO₂(110) the thickness moved it by up to 0.3 eV (12%).", "notes": ["The face's indices are those of the setting Pbnm. The slab is one sheet, which is too thin for a step that removes Mo."], "adsorption_energy_eV": {"r²SCAN+rVV10": -0.53, "rev-vdW-DF2": -0.38, "RPBE-D3": -0.37, "HSE06-D3": -0.43, "ωB97M-V": -0.51}, "agreement": "The 5 functionals agree on the sign. They span 0.16 eV, or 30% of r²SCAN+rVV10's value.", "log10_of_the_desorption_rate_per_s": {"about": "Only an estimate, which takes the binding energy for the barrier. Its prefactor of 1e16 per second is assumed, and could be off by two or three powers of ten. Each 0.1 eV of error in the energy is about another, and r²SCAN+rVV10 mostly binds too strongly, so the true rate is probably higher, and may lie outside the range. A reaction may come first.", "150 °C": {"r²SCAN+rVV10": 10, "range_over_the_functionals": [10, 12]}, "300 °C": {"r²SCAN+rVV10": 11, "range_over_the_functionals": [11, 13]}}, "in_r²SCAN+rVV10": {"geometry": {"about": "A bond here is a distance within 0.4 Å of the sum of two covalent radii, or 0.3 Å with H.", "binding": "No atom of it is within bonding distance of the surface, and it has no ordinary hydrogen bond.", "pair_that_comes_nearest_to_a_bond_ang": {"adsorbate O to surface Mo": 3.28}, "height_of_its_lowest_O_over_the_outermost_O_ang": 0.37, "its_most_changed_bonds_free_and_adsorbed_ang": {"C–C": [[1.473, 1.463], [1.395, 1.397], [1.39, 1.391], [1.387, 1.386]]}, "largest_move_in_the_slab_but_for_H_ang": {"O": 0.15}, "shortest_distance_to_its_periodic_images_ang": 6.77}, "parts_of_the_energy_eV": {"straining_the_slab": 0.07, "straining_the_adsorbate": 0.02, "joining_the_two_in_those_shapes": -0.62}, "rVV10's_term_within_the_whole_eV": -0.28, "bader_charges_e": {"net_on_the_adsorbate's_atoms": 0.04}, "dipole_of_the_free_adsorbate_debye": 3.53, "shift_of_the_vacuum_level_on_adsorption_eV": -1.09, "other_relaxed_structures": [{"binding": "Its O is bonded to 1 Mo of the surface; 1 of its C is bonded to 1 O of the surface.", "closest_bonds": ["adsorbate O (which had bonds to 1 C) to surface Mo (which had bonds to 6 O), 1.93 Å", "adsorbate C (which had bonds to 1 C, 1 H and 1 O) to surface O (which had bonds to 1 Mo), 1.41 Å"], "energy_from_the_same_zero_eV": -0.34}], "structure": {"about": "In Å, from the slab's nearest atom, with z along the outward normal.", "cell_ang": [[11.036, 0.0, 0.0], [0.0, 11.71, 0.0], [0.0, 0.0, 27.0]], "adsorbate": ["O -1.96 -2.01 0.35", "C -1.99 -2.41 1.50", "C -2.01 -1.57 2.70", "C -2.00 -0.18 2.61", "C -2.03 0.58 3.77", "C -2.08 -0.05 5.01", "C -2.10 -1.44 5.10", "C -2.06 -2.20 3.95", "H -1.99 -3.50 1.70", "H -1.96 0.29 1.64", "H -2.01 1.66 3.71", "H -2.11 0.55 5.92", "H -2.14 -1.92 6.07", "H -2.08 -3.28 4.00"], "nearest_atoms_of_the_slab": ["O 0.00 0.00 0.00", "O -3.93 0.00 0.00", "O -3.93 -4.05 -0.02", "O 0.00 -4.05 -0.02", "O -0.09 -2.08 -1.86", "O -3.84 -2.08 -1.86", "O -1.96 -0.22 -2.15", "Mo -0.12 -3.81 -1.67", "Mo -3.81 -3.81 -1.67", "O -1.96 -4.11 -2.18", "Mo -0.11 0.09 -1.66", "Mo -3.81 0.09 -1.66"]}}, "orbital_levels_from_the_vacuum_eV": {"about": "A thin slab's edges differ from a thick crystal's, and may be those of either face. An empty level within 1.2 eV of the vacuum is left out.", "r²SCAN+rVV10": {"clean_slab_over_the_whole_zone": {"highest_filled": -8.9, "lowest_empty": -6.58}, "free_adsorbate": {"highest_filled": -6.21, "lowest_empty": -2.72}, "clean_slab_on_the_mesh": {"highest_filled": -9.01, "lowest_empty": -6.4}, "with_the_adsorbate_on_the_mesh": {"highest_filled": -6.4, "lowest_empty": -5.31, "shares_of_those_on_the_adsorbate": [0.95, 0.0]}}, "HSE06": {"clean_slab_over_the_whole_zone": {"highest_filled": -9.62, "lowest_empty": -6.35}, "free_adsorbate": {"highest_filled": -7.16, "lowest_empty": -2.35}, "clean_slab_on_the_mesh": {"highest_filled": -9.74, "lowest_empty": -6.15}, "with_the_adsorbate_on_the_mesh": {"highest_filled": -7.17, "lowest_empty": -5.1, "shares_of_those_on_the_adsorbate": [0.99, 0.0]}}}, "runs_below": "They are those on the slab with its adsorbate, and any that ran out of memory. The references' had like inputs, and are left out with their warnings. The first steps were stopped after six on purpose, which the DFT code can call a failure.", "run_times": ["relaxations with a learned potential, and not DFT (86 atoms): 27 s on one shared H100.", "search for poses with the learned potential PET-MAD-S 1.6.0 and D3 (86 atoms): 1,466 s on 16 vCPUs (AMD EPYC).", "r²SCAN+rVV10 first steps from several poses in the DFT code, 3 runs (86 atoms): 467 to 2,066 s each on 8 vCPUs (Intel Xeon).", "r²SCAN+rVV10 relaxation, 4 runs (86 atoms): 84 to 524 s each on 8 vCPUs (AMD EPYC).", "r²SCAN+rVV10 single point, 3 runs (86 atoms): 766 to 1,156 s each on 8 vCPUs (AMD EPYC).", "rev-vdW-DF2 and RPBE single points (86 atoms): 87 s on 8 vCPUs (AMD EPYC).", "run in the DFT code that needed more memory, 2 runs: 1,385 to 1,726 s each on 8 vCPUs (AMD EPYC, Intel Xeon).", "HSE06 single point (86 atoms): 414 s on 16 vCPUs (AMD EPYC).", "ωB97M-V single point (86 atoms): 1,983 s on 16 vCPUs (AMD EPYC)."]}